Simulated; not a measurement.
{"formula": "ZrTi5Fe6", "space_group": "Cmmm", "property": "optical response and colour of a metal", "method": {"name": "r²SCAN", "program": "dft", "known_error": "In our tests on 21 metals, its reflectance near 633 nm missed the measured one by 4 percentage points in the median, but by 19 to 28 in copper, TiN and AuAl₂, and in an earlier test by 38 in VN."}, "notes": ["The spectrum is that of independent particles, without local fields or spin–orbit coupling. The free electrons' damping isn't calculated, but taken as 0.1 eV. The transitions between bands are smeared by 0.1 eV, and their lifetimes, which would smooth peaks and dips, are left out.", "A reflectance is a flat surface's at normal incidence, and the colour is that of its mirror reflection in daylight. They and ε are means over polarisations. The film is free-standing and has that mean ε, and the sunlight is AM1.5G. The sphere is far smaller than the wavelength, and a value for a range is a mean over photon energy.", "The lowest plasmon is taken as the first energy at which ε₁ rises through zero with an ε₂ under 2, or under 5 if that zero is sharp. The strongest peak of energy loss can lie far higher. Over 8 eV ε₁ often grazes zero, so the plasmon can be many eV wide, and another zero could have counted. Its energy hasn't been tested against measurement.", "The remaining notes are on the crystal's structure and ground state.", "r²SCAN puts the magnetic metals Cr, Fe and Co too low in energy beside many of their compounds, so one that has been made can seem unstable, most of all where that element is among its competing phases."], "values": {"unscreened_plasma_energy_of_free_electrons_eV": 3.51, "least_unscreened_plasma_energy_over_polarisations_eV": 3.22, "polarisation_of_plasmon_and_onset": "along a", "lowest_plasmon_eV": 10.19, "interband_onset_eV": null, "reflectance_percent": {"450 nm": 59, "550 nm": 58, "633 nm": 58, "650 nm": 58}, "permittivity_at_633_nm": {"ε1": 20, "ε2": 35}, "interband_ε2": {"0.5 eV": 24, "0.75 eV": 22, "1 eV": 20, "1.25 eV": 18, "1.5 eV": 22, "2 eV": 35, "3 eV": 33, "5 eV": 12}, "colour_CIELAB": {"L*": 81, "a*": 1, "b*": -1, "C*": 1}, "sunlight_absorbed_by_an_opaque_piece_percent": 44, "daylight_through_a_10_nm_film_percent": 11, "width_of_hyperbolic_range_eV": 0.0, "absorption_of_a_small_sphere_in_water_um2_per_um3": {"400 to 700 nm": 6.7, "700 to 1350 nm": 2.7}, "mean_interband_ε2_from_800_to_2500_nm": 21}, "structure": {"cell": {"a": 4.208, "b": 12.637, "c": 5.956}, "sites": [["Zr", "2a", 0, 0, 0], ["Ti", "2d", 0, 0, 0.5], ["Ti", "4i", 0, 0.3298, 0], ["Ti", "4j", 0, 0.3331, 0.5], ["Fe", "4l", 0, 0.5, 0.2588], ["Fe", "8n", 0, 0.1698, 0.2543]], "relaxed_in": "r²SCAN", "starting_structure": "a calculated one from the Alexandria database"}, "ground_state": {"method": "r²SCAN", "program": "dft", "energy_above_hull_meV_per_atom": 58, "magnetic_order": "none"}, "notes_on_the_results": {"notes": ["The free electrons' plasma energy is 3.51 eV (3.7 along a, 3.2 along b and 3.6 along c). The plasmon is given for light polarised along a, where the crystal conducts best. That polarisation's ε₁ first rises through zero at 0.61 eV, but with an ε₂ of 26 that is too damped to count as a plasmon. The lowest zero that is sharp, or has little loss, is the plasmon at 10.19 eV.", "Up to 8 eV, the mean ε₂ of the transitions between bands has local peaks of 35 at 2.0 eV and 23 at 4.2 eV. For light polarised along a, the ε₂ of the transitions between bands is already over 1 at 0.3 eV, the lowest energy that is looked at, so no onset is given. A clear window, in which it stays under 1 just above the plasmon, is looked for only where the plasmon lies under 5 eV.", "The absorption of a small sphere of it in water has no strong, clear peak between 0.5 and 5 eV, but rises to 32 μm² per μm³ by 5 eV. The sphere's plasmon needs ε₁ near −3.5 and a small ε₂.", "From 2.93 eV to 2.99 eV, ε₁ is negative for one polarisation and positive for another. But to count as hyperbolic it has to be larger in size than ε₂ in both, and no such range is 0.05 eV wide. Within that stretch it comes nearest at 2.96 eV, where ε is −0.58 + 34i along a, −1.0 + 33i along b and 1.2 + 34i along c."]}, "run_times": {"this_property": ["r²SCAN single point with independent-particle optics (12 atoms, 420 k-points, 210-point k-mesh for the optics, 195 bands, k·p interpolation between the k-points): 3.5 min on 4 vCPUs (Intel Xeon)."]}}